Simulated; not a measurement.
{"fragment": "CHC", "formula": "C2H", "face": "tetragonal MoSi₂(112)", "about": "Part of a network of reactions for the thermal atomic layer deposition of MoSi2 on itself. The slab was cut from the crystal at rev-vdW-DF2's lattice (a = 3.215, c = 7.867 Å), and is 8.3 Å thick, with its lowest 57% of atoms held and Si outermost. In rev-vdW-DF2 it had the lowest surface energy of 19 endings of 9 low-index faces that aren't polar, each in its smallest cell, at chemical potentials midway between those of the film's equilibria with its two neighbouring solids. In rev-vdW-DF2's tests of this slab with Cl, CO and an adatom, a finer k-mesh than the energies' moved an energy of adsorption by up to 0.02 eV (1.8%), a wider cell (where the site was the same) by 0.03 eV (2.3%), and more held layers by 0.09 eV (7.4%), where the percentages are of those energies' mean size. Its outer atoms shift off their symmetric places, in patterns that lie within 0.02 eV a cell of one another. The film is taken to be this form of the crystal, though it may grow in another, or be amorphous.", "method": "Plane-wave PAW DFT. rev-vdW-DF2 made the structures and vibrations, from starts that learned potentials proposed, and r²SCAN+rVV10, optB88-vdW and RPBE are single points on those structures. optB88-vdW is close kin to rev-vdW-DF2, so their agreement shows little, and RPBE has no dispersion, so it binds large fragments too weakly. A star marks what is adsorbed. Each fragment is alone in its cell on a clean face, where a film that grows is crowded and rough. Energies are electronic, with no zero-point energy unless they say so. The slab is Mo24Si60, with its lowest 48 atoms held, in a cell of 1.24 nm² by 22.5 Å, with a dipole correction. Its k-mesh is 2×2 shifted for structures and 3×3 for energies, which are extrapolated from a Gaussian smearing of 0.2 eV. Each energy had a search for lower electronic states. rev-vdW-DF2's also tested for a magnet, and the other methods have spin only where it found one. Free molecules and solids were relaxed in rev-vdW-DF2 too, in cells and meshes of their own, and each method has one cutoff for them and the slab. Atoms count as bonded within 1.22 times the sum of their covalent radii plus 0.1 Å, and hollows of different stacking aren't told apart. Wavenumbers are with the slab held still, so by the reduced mass the stretch of a bond to one of its atoms is too low, by up to about half where that atom is much the lighter.", "search": "The learned potential PET-MAD relaxed 40 starts, which were made by docking it at random sites. It then tried 16 changes to the lowest. Another learned potential relaxed 96 more starts. DFT relaxed 2 of the proposed structures.", "known_errors": ["Against 9 binding energies of H, O and small molecules on Ru, Rh and Ir, derived from measurements, the mean absolute error was 0.33 eV (29% of the mean size) in rev-vdW-DF2, 0.49 (43%) in r²SCAN+rVV10, 0.33 (29%) in optB88-vdW and 0.29 (25%) in RPBE. In rev-vdW-DF2, all of them were too strong. RPBE's error is mostly that of NH₃ and two alkanes, which it binds too weakly or not at all. In rev-vdW-DF2, 7 differences between them of over 0.2 eV (0.61 on average) were 25% off, and 100% had the right sign. So rev-vdW-DF2 missed our pass mark (0.2 eV and 25%, with differences under 50% off and 85% right in sign). Trends between faces are barely tested. No measured case had a halogen, a precursor or a large ligand, or was on Mo or a compound.", "A random 75 early fragments were searched again, about three times as hard and from another seed. In rev-vdW-DF2 that found a state over 0.1 eV lower (3% of a mean formation energy) in 6 of them, by at most 0.8 eV. The larger ones among them had had about 50 to 65 starts on PET-MAD, where later ones have 112."], "formation_energy_eV": {"reaction": "2 CH4(g) → CHC* + 3.5 H2(g)", "rev-vdW-DF2": 2.46, "r²SCAN+rVV10": 2.71, "optB88-vdW": 2.45, "RPBE": 3.11, "range": "0.66 eV, 25% of their mean size (0.26 eV without RPBE)", "signs": "agree"}, "in_rev-vdW-DF2": {"bonded": "C to 1 Mo and 2 Si; C to 1 Mo and 1 Si", "bonds_to_the_slab_Å": {"C1–Si(s)": [1.86, 1.93], "C1–Mo(s)": [2.25], "C2–Si(s)": [1.88], "C2–Mo(s)": [2.31]}, "own_bonds_Å": {"C1–C2": 1.45, "C2–H3": 1.1}, "bader_charge_e": -2.29, "bader_charges_e": {"C1": -1.5, "C2": -0.84, "H3": 0.05}, "work_function_eV": {"clean": 4.58, "with_it": 4.55}, "d_band_centre_of_the_bonded_atoms_when_clean_eV": -0.28, "largest_move_of_a_slab_atom_Å": 0.43, "wavenumbers_cm-1": "335 461 488 565 637 773 1123 1142 3001", "poses_and_their_eV_above_it_on_the_structures_mesh": [["C to 1 Mo and 2 Si; C to 1 Mo and 1 Si", 0.0], ["C to 1 Mo and 2 Si; C to 1 Mo and 1 Si", 0.68]], "structure_Å": "C1 0.00 0.00 0.66; C2 -1.33 -0.44 1.01; H3 -1.94 0.22 1.66; Mo(s) -1.23 0.17 -1.22; Si(s) 1.31 -0.86 -0.35; Si(s) 0.30 1.84 0.17; Si(s) -2.24 -1.79 0.07"}, "run_times": ["a search for a fragment's poses with the learned potential PET-MAD (87 atoms): 300 s on 16 vCPUs (AMD EPYC).", "relaxations with a learned potential, and not DFT (87 atoms): 10 s on one shared H100.", "rev-vdW-DF2 relaxation of a slab, 3 runs (84 to 87 atoms): 23 to 103 s each on 16 vCPUs (AMD EPYC).", "rev-vdW-DF2 single point on a slab, with a search for lower electronic states, 3 runs (84 to 87 atoms): 14 to 293 s each on 16 vCPUs (AMD EPYC).", "r²SCAN+rVV10 single point on a slab, with a search for lower electronic states, 2 runs (84 to 87 atoms): 67 to 130 s each on 16 vCPUs (AMD EPYC).", "optB88-vdW single point on a slab, with a search for lower electronic states, 2 runs (84 to 87 atoms): 36 to 116 s each on 16 vCPUs (AMD EPYC, Intel Xeon).", "RPBE single point on a slab, with a search for lower electronic states, 2 runs (84 to 87 atoms): 15 to 34 s each on 16 vCPUs (AMD EPYC).", "rev-vdW-DF2 force constants of an adsorbate by finite differences in the DFT code (87 atoms): 321 s on 16 vCPUs (AMD EPYC)."]}